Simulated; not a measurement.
{"formula": "CsSbF4", "space_group": "Pbam", "property": "point defect", "of": {"defect": "S on F's site", "site": ["F", "8i", 0.1596, 0.9524, 0.2796]}, "method": {"name": "r²SCAN supercell at one k-point, searched from several starting structures in PBEsol, corrected for its size, and set against HSE06's band edges", "program": "VASP 6.6.1, with our DFT code for the band edges and the permittivity, and pydefect 0.10.1 for the correction", "known_error": "Twenty-four acceptors' levels were 0.26 eV from measured ones on average, and mostly too deep; formation energies were 0.5 eV off for Schottky and Frenkel pairs, nearly all in halides, and a like calculation of neutral oxygen vacancies was 0.8 eV off."}, "notes": ["The band edges are HSE06's, by our DFT code, 5.8 eV apart. Aligned by the mean electrostatic potential, HSE06's valence-band top lies 0.54 eV below r²SCAN's, and its conduction-band bottom 0.23 eV above r²SCAN's, whose gap is 5.07 eV with the supercell's settings. These values leave out spin–orbit coupling, which narrows the ground state's gap by 0.06 eV. Unless it is said below, a deep level stays put while those edges move, so its depth changes by that edge's shift.", "Only the nearest neighbours are listed, so longer bonds may be left out.", "The remaining notes are on the crystal's structure and ground state.", "The gap of a halide in r²SCAN is typically 25 to 35% too narrow, by our tests."], "caution": "Some of these results are doubtful; see the notes after them.", "structure": {"cell": {"a": 9.619, "b": 15.702, "c": 6.342}, "sites": [["Cs", "4g", 0.0914, 0.1155, 0], ["Cs", "4h", 0.1384, 0.7624, 0.5], ["Sb", "4g", 0.0292, 0.3712, 0], ["Sb", "4h", 0.2129, 0.499, 0.5], ["F", "4g", 0.112, 0.7182, 0], ["F", "4h", 0.1627, 0.0966, 0.5], ["F", "8i", 0.1106, 0.2949, 0.2236], ["F", "8i", 0.1237, 0.5857, 0.2442], ["F", "8i", 0.1596, 0.9524, 0.2796]], "relaxed_in": "r²SCAN", "starting_structure": "a measured one from the Crystallography Open Database"}, "values": {"stable_charges": null, "transition_levels": null, "formation_energy_with_fermi_level_at_valence_band_top_eV": null, "formation_energy_with_fermi_level_in_mid_gap_eV": null}, "ground_state": {"method": "r²SCAN", "program": "our DFT code", "energy_above_hull_meV_per_atom": 0, "magnetic_order": "none"}, "notes_on_the_results": {"notes": ["Charges from +3 to −1 were calculated, in a supercell of 96 atoms whose images lie 11.5 Å apart. There, at one mean-value k-point, away from Γ, VASP relaxed 18 defect structures with PBEsol, and then, with r²SCAN, the best at each charge that the defect held. A relaxation stops, often at its first step in the second functional, once it is predicted to gain under 4 meV more in the first or 8 meV in the second, and that gain is counted. One that runs out of steps may have up to 50 meV left. The size correction (after Kumagai and Oba) uses a static permittivity of 7.0 to 15.1 by axis. Of three sites it is on the one that is lowest at a charge of −1, by 0.17 and 0.38 eV in PBEsol. Its other charges were started only there, and on another site its levels may differ. Of the five sites that F has, only three were calculated.", "The defect's levels aren't settled, since at a charge of +3 a run didn't finish or didn't settle.", "The study goes on without counting those runs of the defect, so none of the numbers below is settled. As the Fermi level rises through the gap, the defect's charge goes from +3 to +2, then 0, then −1. (+3/+2) lies 0.57 eV above the valence-band top and 5.27 eV below the conduction-band bottom. (+2/0) isn't settled: it comes out 1.67 eV above the valence-band top and 4.17 eV below the conduction-band bottom, but would move towards the trapped hole's level by as much as that one is too deep, divided by its change of charge. The crossing (+2/−1) doesn't depend on that, and lies 2.06 eV above the valence-band top. (0/−1) lies 2.82 eV above the valence-band top and 3.02 eV below the conduction-band bottom: its hole traps itself on and around one S (one with 3 Cs and 2 Sb neighbours). That comes from the closed shell's own orbital, counted from the band edge, which avoids the self-interaction that spreads such a carrier. This level moves with that edge, so HSE06's shift is no part of its depth. A missing state could only deepen the acceptor level.", "At a charge of −1, it has 2 Sb at 2.36 to 2.93 Å and 1 Cs at 3.34 Å, where F had 1 Sb at 2.00 Å and 1 Cs at 3.18 Å, and lies 0.8 Å off the site. At a charge of +2, with one unpaired electron and 65% of the atoms' spin on one S and one Sb, it has 2 Sb at 2.38 to 2.58 Å, where F had 1 Sb at 2.00 Å, and lies 1.4 Å off the site, and 2 F atoms have moved 0.9 to 1.0 Å off their sites. At a charge of +3, it has 2 Sb at 2.39 Å and 1 F at 2.77 Å, where F had 1 Sb at 2.00 Å, and lies 1.4 Å off the site, and 2 F atoms have moved 1.6 to 1.8 Å towards the defect's site. At a charge of 0 the defect has the trapped hole. 36% of its orbital is on one S, with 30% on one Sb and 7% on one F, up to 4.4 Å away. The S's 2 bonds to Sb, of 2.36 to 2.93 Å, change by between −0.19 and +0.09 Å, and its 3 bonds to Cs, of 3.34 to 3.45 Å, lengthen by between 0.05 and 0.12 Å. The S moves 0.19 Å relative to those neighbours. Another bond of 2.61 Å, between one F and one Sb, shortens by 0.40 Å. Farther out, two F at 3.94 to 5.11 Å move most, by 0.40 to 0.50 Å.", "Formation energy, not settled: 1.00 eV with the Fermi level in mid-gap (−2.82 eV at the valence-band top and −1.92 eV at the conduction-band bottom), under the conditions of growth that favour the defect most, with chemical potentials, counted from the elements at 0 K, of 0.00 eV for S and −3.16 eV for F, in equilibrium with elemental S, solid Cs₂SbF₅ from the Materials Project and solid Sb₂S₃ from the Materials Project. Where the energy is below zero, the defect would form until it had moved the Fermi level.", "At a charge of 0 the defect can capture an electron from the conduction-band bottom, which frees 3.02 eV. Its luminescence isn't settled, since its levels aren't, so these numbers are only for information. The atoms then move, by 5.7 amu^½ Å in mass-weighted distance, and give 1.50 eV to phonons, so the emission peaks at 1.52 eV. Of that relaxation, 0.43 eV is the correction for the cell's size, mostly for the ions' polarisation beyond it. The motion and its forces are only those within the cell. By the forces that set off that motion, the phonons' mean energy is 43 meV, and so the Huang–Rhys factor is 35. That makes the band 0.60 eV wide at half its height in the cold, and 0.73 eV at 300 K. The two states' parabolas cross 0.38 eV up, which is the classical barrier to capture without light. Any error in HSE06's gap passes into these energies.", "At a charge of +3 at least one starting structure didn't settle, or rearranged the whole cell, and is left out."]}, "run_times": {"this_property": ["Our DFT code, r²SCAN single point (48 atoms, 12 k-points): 34 s on 4 vCPUs (Intel Xeon).", "Our DFT code, HSE06 single point with band energies (48 atoms, 6 k-points, bands at 3 k-points): 5.5 min on 32 vCPUs (Intel Xeon).", "Our DFT code, r²SCAN single point with band energies (48 atoms, 30 k-points, bands at 4 k-points): 24 s on 16 vCPUs (Intel Xeon).", "Our DFT code, r²SCAN DFPT Γ-point phonons, permittivity and Born charges with their ground state (48 atoms, 12 k-points, further k-points of its own for the field's response): 5.9 min on 16 vCPUs (Intel Xeon).", "pydefect, finite-size charge corrections, 25 runs: 2 to 4 s each on 4 vCPUs, summing to 58 s.", "Its runs, timed or not, include those on the perfect crystal, and any on an element, but not those behind its hull of competing phases."]}}